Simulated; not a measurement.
{"formula": "Hg2CdS3", "space_group": "Cc", "property": "vacancy", "of": {"defect": "Hg vacancy", "site": ["Hg", "4a", 0.0004, 0.0831, -0.0008], "charge": 0}, "method": {"name": "r²SCAN+rVV10 supercell, relaxed in a fixed cell", "program": "dft", "known_error": "In 25 pure metals the vacancy's energy was 0.3 eV from the measured one on average and up to 1.1 eV off, and five vacancies other than O's in compounds with a gap were 0.2 to 1.1 eV too low; no alloy or metallic compound was checked, and of magnetic compounds only two oxides, whose O vacancies were 0.3 and 0.9 eV too high."}, "notes": ["It is in a supercell of 60 atoms that repeats every 11.8 Å.", "In the compound the chemical potential of Hg is at most its element's, and wherever it is lower, the vacancy costs less by as much.", "Only the neutral defect was calculated, though in a crystal with a gap a charged one may cost less.", "An element's sites are numbered in the order in which the structure lists them.", "The values leave out spin–orbit coupling."], "caution": "The crystal's structure or ground state is in some doubt; see the notes after the results.", "structure": {"cell": {"a": 7.2, "b": 12.468, "c": 7.207, "beta": 109.52}, "sites": [["Hg", "4a", 0.0004, 0.0831, -0.0008], ["Hg", "4a", 0, 0.2507, 0.5], ["Cd", "4a", 0.4993, 0.0834, 0.4988], ["S", "4a", 0.3727, 0.4163, 0.1234], ["S", "4a", 0.3766, 0.0818, 0.1264], ["S", "4a", 0.3762, 0.249, 0.624]], "relaxed_in": "r²SCAN+rVV10", "starting_structure": "a calculated one from the Alexandria database"}, "values": {"formation_energy_with_its_atom_put_in_its_element_eV": 2.28, "element_as": "solid Hg (space group R-3m)", "change_of_net_moment_muB": 0.0}, "ground_state": {"method": "r²SCAN+rVV10", "program": "dft", "energy_above_hull_meV_per_atom": 32, "magnetic_order": "none"}, "notes_on_the_results": {"notes": ["Of the sites that DFT relaxed, the cheapest is Hg1. With no atom moved, it would take 3.13 eV in a run without spin, and perhaps far less with spin.", "Relaxing moves the nearest atoms: 4 S by 0.19 to 0.72 Å inwards. The distances that shorten by 0.4 Å or more, to under 3.6 Å, are 1 S–S from 4.16 to 2.10 Å, 1 Cd–Hg from 4.16 to 3.57 Å and 2 S–S from 4.17 to 3.58 Å. One further Hg atom moves by 0.6 Å.", "The crystal's gap in r²SCAN+rVV10 is 0.33 eV, and the vacancy leaves no level deep in it, and no free electrons or holes.", "A learned potential (PET-OMat) gave DFT its first guesses. It also pushed the atoms around this vacancy to look for other minima, and the lowest that it reached in that way led DFT to a higher form. Eight further starting structures for DFT had a new bond between two of the vacancy's anions. One of those gave the lowest form. Also relaxed: Hg2 from a pushed guess, 0.01 eV higher (its largest move is S's 1.04 Å and its shortest new contact is S–S at 2.10 Å); Hg1 from a pushed guess, 0.03 eV higher (its largest move is S's 1.05 Å and its shortest new contact is S–S at 2.10 Å); Hg1 from a starting structure with bonded anions, 0.22 eV higher (its largest move is S's 1.05 Å and its shortest new contact is S–S at 2.10 Å); Hg1 from its first guess, 0.22 eV higher; Hg2 from its first guess, 0.23 eV higher; Hg2 from a starting structure with bonded anions, 0.23 eV higher; Hg2 from a starting structure with bonded anions, 0.33 eV higher.", "The remaining notes are on the crystal's structure and ground state.", "In r²SCAN+rVV10, a gap as narrow as this crystal's is often half the real one, or less."]}, "run_times": {"this_property": ["The learned potential PET-OMat, relaxations of a supercell with a vacancy (59 atoms, 2 defect positions): 38 s on 16 vCPUs (AMD EPYC).", "r²SCAN+rVV10 relaxation in a fixed cell, 13 runs (9 k-points): from 42 s (59 atoms, 4 steps) to 1.8 min (59 atoms, 11 steps) on 16 vCPUs (AMD EPYC), summing to 17 min.", "r²SCAN+rVV10 single point, 30 runs: from 16 s (12 atoms, 150 k-points) to 88 s (59 atoms, 30 k-points) on 16 vCPUs, summing to 29 min.", "r²SCAN+rVV10 single point (12 atoms, 45 k-points): 14 s on 4 vCPUs (AMD EPYC).", "Together these used 12 vCPU-hours.", "Its runs, timed or not, include those on the perfect crystal, but not any shared ones behind its element's energy."]}}